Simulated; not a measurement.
{"formula": "YSc2N3", "space_group": "P-3m1", "property": "point defect", "of": {"defect": "Mg on Y's site"}, "method": {"name": "r²SCAN supercell at one k-point, searched from several starting structures in PBEsol, corrected for its size, and set against HSE06's band edges", "program": "VASP 6.6.1, with our DFT code for the band edges and the permittivity, and pydefect 0.10.1 for the correction", "known_error": "Twenty-four acceptors' levels were 0.26 eV from measured ones on average, and mostly too deep; formation energies were 0.5 eV off for Schottky and Frenkel pairs, nearly all in halides, and a like calculation of neutral oxygen vacancies was 0.8 eV off."}, "notes": ["Charges from +1 to −1 were calculated, in a supercell of 54 atoms whose images lie 9.8 Å apart. There, at one mean-value k-point, away from Γ, VASP relaxed nine defect structures with PBEsol, and then, with r²SCAN, the best at each charge that the defect held. A relaxation stops, often at its first step in the second functional, once it is predicted to gain under 4 meV more in the first or 8 meV in the second, and that gain is counted. One that runs out of steps may have up to 50 meV left. The size correction (after Kumagai and Oba) uses a static permittivity of 59.", "Only the nearest neighbours are listed, so longer bonds may be left out."], "caution": "Some of these results are doubtful; see the notes after them.", "structure": {"cell": {"a": 3.278, "c": 8.029}, "sites": [["Y", "1a", 0, 0, 0], ["Sc", "2d", "1/3", "2/3", 0.3404], ["N", "1b", 0, 0, 0.5], ["N", "2d", "1/3", "2/3", 0.8198]], "relaxed_in": "r²SCAN", "starting_structure": "a calculated one from the Open Quantum Materials Database"}, "values": {"host_band_gap_eV": 0.91, "stable_charges": [0, -1], "transition_levels": [{"charges": "0/-1", "above_valence_band_eV": 0.0, "below_conduction_band_eV": 0.91, "kind": "shallow acceptor"}], "formation_energy_with_fermi_level_at_valence_band_top_eV": {"0": 1.19, "-1": 1.19}, "formation_energy_with_fermi_level_in_mid_gap_eV": 0.73, "growth_for_these_energies": {"favours_the_defect": "most", "chemical_potentials_from_elements_at_0_K_eV": {"Mg": -0.85, "Y": -2.89}, "in_equilibrium_with": ["the phases into which the crystal would decompose, in its place", "N₂ gas at 1000 K and 1 bar", "solid YN from the Materials Project", "solid Mg₃N₂ from the Materials Project"]}}, "ground_state": {"method": "r²SCAN", "program": "our DFT code", "energy_above_hull_meV_per_atom": 54, "magnetic_order": "none"}, "notes_on_the_results": {"notes": ["Aligned by the mean electrostatic potential, HSE06's valence-band top lies 0.42 eV below r²SCAN's, and its conduction-band bottom 0.13 eV above r²SCAN's, whose gap is 0.36 eV with the supercell's settings. Unless it is said below, a deep level stays put while those edges move, so its depth changes by that edge's shift.", "The level (0/−1) is shallow: no deeper state of its hole was found by a search that began in PBEsol, and a hydrogen-like model with a calculated band mass of 0.42 free-electron masses binds it by under 0.01 eV.", "At a charge of −1, it has 6 N at 2.37 to 2.39 Å, where Y had 6 N at 2.38 Å.", "These energies put the crystal 54 meV per atom above its competing phases of other formulas, so it is taken as level with them, which narrows the chemical potentials' range or fixes them.", "With the Fermi level at the valence-band top, the formation energy is 3.16 eV at a charge of +1. By these runs that charge is never stable, and in a larger cell the defect may not keep it.", "N₂ is taken as no richer than at 1000 K and 1 bar, and all else is at 0 K. No growth is in equilibrium with so unstable a crystal. Its own atoms' chemical potentials are on average 0.05 eV higher than those that are used, and one element's may be many times that, which would shift the formation energies, but not the levels.", "The remaining notes are on the crystal's structure and ground state.", "In r²SCAN, a gap as narrow as this crystal's is often half the real one, or less."]}, "run_times": {"this_property": ["Our DFT code, r²SCAN single point (6 atoms, 144 k-points): 7 s on 4 vCPUs (Intel Xeon Platinum 8488C).", "Our DFT code, HSE06 single point with band energies (6 atoms, 243 k-points, bands at 1 k-point): 19 s on 16 vCPUs (AMD EPYC).", "Our DFT code, r²SCAN single point with band energies (6 atoms, 243 k-points, bands at 4 k-points): 4 s on 4 vCPUs (Intel Xeon 6975P-C).", "Our DFT code, r²SCAN DFPT Γ-point phonons, permittivity and Born charges with their ground state (6 atoms, 400 k-points, 1,176-point k-mesh for the density and further k-points of its own for the field's response): 26 s on 16 vCPUs (AMD EPYC).", "pydefect, finite-size charge corrections, 8 runs: 2 to 4 s each on 4 vCPUs (Intel Xeon), summing to 21 s.", "Its runs, timed or not, include those on the perfect crystal, and any on an element, but not those behind its hull of competing phases."]}}